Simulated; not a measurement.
{"formula": "Mg3Ga6Al", "space_group": "Immm", "property": "Bader charges", "method": {"name": "r²SCAN, with Bader's analysis of the density", "program": "our DFT code", "known_error": "In our tests on over 100 crystals, our DFT code's and VASP's mean charges of an element differed by 0.01 e in the median, and by about 0.3 e at most, in perchlorates, where our DFT code's match a calculation with all the electrons."}, "notes": ["Sites are numbered by element in the order of the structure's list, and are given only where an element's atoms differ by 0.05 e or more.", "A Bader charge is not an oxidation state: in a salt it's usually smaller, and in an alloy it also counts how the atoms share the space.", "Our own script averages the atoms' charges, and gives any maximum of the density on a bond between two like atoms of a non-metal or metalloid to those atoms.", "Electrons between the atoms, as in an electride, count as an atom's unless the density has a maximum there."], "structure": {"cell": {"a": 3.079, "b": 5.594, "c": 21.463}, "sites": [["Mg", "2a", 0, 0, 0], ["Mg", "4j", 0.5, 0, 0.2948], ["Ga", "4i", 0, 0, 0.1839], ["Ga", "8l", 0, 0.2471, 0.3958], ["Al", "2c", 0.5, 0.5, 0]], "relaxed_in": "r²SCAN", "starting_structure": "a calculated one from the Alexandria database"}, "values": {"mean_charges_e": {"Mg": 1.53, "Ga": -0.87, "Al": 0.6}, "charges_of_unlike_sites_e": {"Ga1": -0.98, "Ga2": -0.81}, "mean_basin_volumes_Å3": {"Mg": 7.0, "Ga": 24.5, "Al": 16.8}}, "ground_state": {"method": "r²SCAN", "program": "our DFT code", "energy_above_hull_meV_per_atom": 100, "magnetic_order": "none"}, "run_times": {"this_property": ["Our DFT code, r²SCAN single point with Bader charges (10 atoms, 512 k-points): 28 s on 4 vCPUs (AMD EPYC)."]}}